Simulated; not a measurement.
{"formula": "Li2CoP2O7", "space_group": "C2/c", "property": "magnetic ground state among collinear orders", "method": {"name": "r²SCAN+U (U = 2.3 eV on Co)", "program": "dft", "known_error": "On oxides and halides with a U in our tests, it told rightly whether a magnet has a net moment or is an antiferromagnet in 158 of 184, missed measured ordered moments by 0.3 μB on average, and gave an order to 10 of 11 that really have none. Its competing phases and elements may have used any of our builds. Put on one zero, their energies agreed within 0.13 meV per atom in nine of ten, but about one magnetic run in fifty ended in another state."}, "notes": ["The moments are spins alone, and a site's is that within a sphere whose radius is about 0.4 of its atom's shortest bond.", "A label such as O2 counts that element's sites, in the structure's order.", "In our tests on oxides, the gap in r²SCAN with a U missed measured ones by 0.5 eV on average, and was about as often too wide as too narrow."], "caution": "Some of these results are doubtful; see the notes after them.", "values": {"magnetic_order": "antiferromagnetic", "kind_of_order_is_decided_in_this_method": true, "net_moment_μB_per_formula_unit": 0.0, "site_moments_μB": {"Co": [2.58, -2.58], "O2": [0.04, -0.04], "O3": [0.03, -0.03]}, "list_of_orders": [{"order": "spins opposed in all of the Co–Co pairs at 4.38 Å, all at 4.90 Å and half at 7.49 Å", "energy_meV_per_magnetic_atom": -2.1}, {"order": "spins opposed in all of the Co–Co pairs at 4.38 Å, none at 4.90 Å and none at 7.49 Å", "energy_meV_per_magnetic_atom": -2.0}, {"order": "the ground state's order (spins opposed in all of the Co–Co pairs at 4.38 Å, none at 4.90 Å and all at 7.49 Å)", "energy_meV_per_magnetic_atom": -2.0}, {"order": "spins opposed in half of the Co–Co pairs at 4.38 Å, all at 4.90 Å and half at 7.49 Å", "energy_meV_per_magnetic_atom": -1.0}, {"order": "parallel spins", "energy_meV_per_magnetic_atom": 0}]}, "structure": {"cell": {"a": 15.334, "b": 4.902, "c": 8.765, "beta": 114.58}, "sites": [["Li", "8f", 0.1894, 0.1417, 0.0509], ["Co", "4a", 0, 0, 0], ["P", "8f", 0.1025, 0.3686, 0.313], ["O", "4e", 0, 0.5279, 0.25], ["O", "8f", 0.1004, 0.1525, 0.4373], ["O", "8f", 0.1044, 0.2339, 0.1569], ["O", "8f", 0.1783, 0.4189, 0.8872]], "relaxed_in": "r²SCAN+U (U = 2.3 eV on Co)", "starting_structure": "a calculated one from the Materials Project"}, "ground_state": {"method": "r²SCAN+U", "program": "dft", "energy_above_hull_meV_per_atom": 25}, "notes_on_the_results": {"notes": ["By their coarse meshes of k-points, the list's energies can be several meV off.", "Another structure of this formula, one from the Materials Project in space group P2_1, lies 16 meV per atom below the crystal.", "Spins are opposed in all of the Co–Co pairs at 4.38 Å and in none at 4.90 Å. The spins form alternating (001) layers, 4.0 Å apart.", "This is the lowest state found from nine collinear starts. The list's distances and energies, per Co, are from rougher runs with fewer k-points, on the structure relaxed from parallel spins. With the full k-points, and relaxed only where that promised a gain, this state lies 2.0 meV per Co below parallel spins. Relaxing this order promised next to no gain, so its structure is the one to which the parallel start relaxed. The list leaves out further states, from −1.0 up.", "The electrons with a U may settle in several states, and this is the lowest that a search found in this cell."]}}